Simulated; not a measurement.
{"formula": "Rb2PdSnBr6", "space_group": "Fm-3m", "property": "plasma frequency and Fermi velocity", "method": {"name": "r²SCAN+rVV10", "program": "The DFT code and BoltzTraP2 26.3.1", "known_error": "In our tests on 28 metals, its plasma frequencies missed the measured ones by 13% in the median and were mostly too high, most of all in the magnets Fe and FeSn, at 1.7 and 2.6 times the measured."}, "notes": ["BoltzTraP2 interpolated the bands from 290 irreducible k-points. The sums over the Fermi surface are at 300 K, without spin–orbit coupling, averaged over magnetic domains. The plasma frequency is Drude's, unscreened. All electrons are taken to have one mean free path λ, which isn't calculated. Correlations that make electrons heavier are left out.", "These are the figures of the magnetic order that is given, and can change much with that order.", "The remaining notes are on the crystal's structure and ground state.", "Without a U, r²SCAN+rVV10 can turn an insulating oxide or halide with moments into a metal.", "r²SCAN+rVV10 can give a metal moments that are too large, or that the real one lacks, and can choose the wrong order."], "caution": "Some of these results are doubtful; see the notes after them.", "values": {"plasma_frequency_eV": 1.3, "rms_fermi_velocity_1e5_m_per_s": 3.01, "resistivity_times_mean_free_path_1e-16_ohm_m2": 105}, "structure": {"cell": {"a": 10.845}, "sites": [["Rb", "8c", 0.25, 0.25, 0.25], ["Pd", "4a", 0, 0, 0], ["Sn", "4b", 0.5, 0.5, 0.5], ["Br", "24e", 0.2428, 0, 0]], "relaxed_in": "r²SCAN+rVV10", "starting_structure": "a calculated one from the Open Quantum Materials Database"}, "ground_state": {"method": "r²SCAN+rVV10", "program": "dft", "energy_above_hull_meV_per_atom": 87, "magnetic_order": "antiferromagnetic"}, "notes_on_the_results": {"notes": ["On their own k-mesh, these sums have 0.23 states per eV and atom at the Fermi level.", "In this method it has few carriers, whose number rests on a slight overlap of the bands, so these figures are only rough.", "The remaining notes are on the crystal's structure and ground state.", "In its magnetic order, a distortion shifts atoms by up to 0.01 Å, which is averaged out in the structure that is given."]}, "run_times": {"this_property": ["r²SCAN+rVV10 single point with band energies, 7 runs (20 atoms, 256 k-points, spin-polarised): from 15 s (bands at 16 k-points) to 2.4 min (bands at 320 k-points) on 16 vCPUs, summing to 9.5 min.", "BoltzTraP2, band interpolation and Boltzmann transport, 4 runs (20 atoms, 6 bands): from 2 s (16 irreducible k-points) to 3 s (290 irreducible k-points) on 4 vCPUs (Intel Xeon), summing to 11 s.", "Together these used 2.5 vCPU-hours."]}}